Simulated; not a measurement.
{"formula": "ZnFeP2O7", "space_group": "P-1", "property": "altermagnetism and spin splitting", "method": {"name": "r²SCAN+U (U = 2.5 eV on Fe)", "program": "dft", "known_error": "Its classing of a given order agreed with a second analysis for all 137 antiferromagnets in our tests, so it is as sure as the calculated order and structure."}, "notes": ["These values belong to the calculated collinear order, which may well not be the real one, and another order would have others.", "The remaining notes are on the crystal's structure and ground state.", "In our tests on oxides, the gap in r²SCAN with a U missed measured ones by 0.5 eV on average, and was about as often too wide as too narrow.", "r²SCAN+U can choose the wrong magnetic order, or give one to a crystal that really has none."], "structure": {"cell": {"a": 5.554, "b": 6.318, "c": 7.366, "alpha": 82.27, "beta": 86.44, "gamma": 72.38}, "sites": [["Zn", "2i", 0.1776, 0.3455, 0.3446], ["Fe", "2i", 0.2337, 0.8444, 0.8056], ["P", "2i", 0.2795, 0.8024, 0.3898], ["P", "2i", 0.3032, 0.3177, 0.9081], ["O", "2i", 0.1158, 0.6456, 0.4275], ["O", "2i", 0.1239, 0.0431, 0.3315], ["O", "2i", 0.1387, 0.5509, 0.8333], ["O", "2i", 0.1829, 0.1367, 0.8935], ["O", "2i", 0.3958, 0.3124, 0.0997], ["O", "2i", 0.4443, 0.7232, 0.2148], ["O", "2i", 0.4481, 0.7839, 0.5509]], "relaxed_in": "r²SCAN+U (U = 2.5 eV on Fe)", "starting_structure": "a calculated one from the Materials Project"}, "values": {"is_altermagnet": false, "largest_spin_moment_within_a_sphere_μB": 3.39}, "ground_state": {"method": "r²SCAN+U", "program": "dft", "energy_above_hull_meV_per_atom": 6, "magnetic_order": "antiferromagnetic"}, "notes_on_the_results": {"notes": ["In the calculated order, spins are parallel out to 5.08 Å, and opposed in all of the Fe–Fe pairs at 5.18 Å and in all at 5.55 Å. The real crystal's pattern can be another.", "It isn't an altermagnet, since a translation takes one spin's atoms to the other's, which makes the two spins' bands the same at every k-point. None of the orders that were searched is one."]}}